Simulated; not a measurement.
{"formula": "Eu2Co3O8", "space_group": "C2/m", "property": "altermagnetism and spin splitting", "method": {"name": "r²SCAN+U (U = 2.3 eV on Co)", "program": "dft", "known_error": "Its classing of a given order agreed with a second analysis for all 137 antiferromagnets in our tests, so it is as sure as the calculated order and structure."}, "notes": ["These values belong to the calculated collinear order, which may well not be the real one, and another order would have others.", "The remaining notes are on the crystal's structure and ground state.", "r²SCAN puts Eu's filled 4f levels too high, which narrows the gap of a compound of divalent Eu or closes it, and its volume can be 5% too small. It also binds trivalent Eu too weakly, by about 0.6 eV for each Eu atom beyond its usual error, in our test against measurement.", "Beside the open 4f shell of trivalent Ce, Eu or Yb, the gap in r²SCAN+U usually opens at the 4f levels, and was 4 to 8 times too narrow in our tests on five oxides.", "r²SCAN+U can choose the wrong magnetic order, or give one to a crystal that really has none."], "caution": "The crystal's structure or ground state is in some doubt; see the notes after the results.", "values": {"is_altermagnet": false, "largest_spin_moment_within_a_sphere_μB": 5.96}, "structure": {"cell": {"a": 10.901, "b": 5.83, "c": 4.959, "beta": 109.71}, "sites": [["Eu", "4i", 0.2788, 0, 0.8167], ["Co", "2a", 0, 0, 0], ["Co", "4h", 0, 0.2512, 0.5], ["O", "4i", 0.0956, 0, 0.4024], ["O", "4i", 0.3954, 0, 0.5389], ["O", "8j", 0.1011, 0.2192, 0.898]], "relaxed_in": "r²SCAN+U (U = 2.3 eV on Co)", "starting_structure": "a guess, made by putting other elements into another crystal's structure, and relaxing or resizing it with learned potentials"}, "ground_state": {"method": "r²SCAN+U", "program": "dft", "energy_above_hull_meV_per_atom": 70, "magnetic_order": "antiferromagnetic", "kind_of_order_is_decided_in_this_method": false}, "notes_on_the_results": {"notes": ["In the calculated order, Co spins are opposed in all of the Co1–Co1 pairs at 4.96 Å and in none at 5.83 Å. In the calculated order, Eu spins are opposed in all of the Eu–Eu pairs at 3.60 Å and in none at 4.17 Å. An element's sites are numbered as they come in the structure. The real crystal's pattern can be another.", "It isn't an altermagnet, since a translation takes one spin's atoms to the other's, which makes the two spins' bands the same at every k-point. None of the orders that were searched is one.", "The remaining notes are on the crystal's structure and ground state.", "Its Eu has a moment of about 6 μB, which marks it as trivalent, or nearly so. The real trivalent ion has no moment in its ground state, since its orbital moment, which is left out here, cancels its spin. r²SCAN+U also puts its one empty majority-spin 4f level at or just above the Fermi level, which closes any real gap or makes it far too narrow.", "The magnetic order is undecided, since the lowest states are too close to rank with confidence.", "The gap depends on the order: in r²SCAN+U and on the same k-points, another state, with a net moment of 13.0 μB per formula unit, has a gap that is 0.22 eV narrower."]}}